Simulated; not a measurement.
{"formula": "Sr4NiRe2O12", "space_group": "R-3m", "property": "effective masses", "method": {"name": "r²SCAN+U without spin–orbit coupling or phonons, as the bare bands' conductivity masses, averaged over each edge's carriers at 300 K", "program": "The DFT code and BoltzTraP2 26.3.1", "known_error": "We have no test on magnets, whose masses depend strongly on the functional and the U."}, "notes": ["A carrier's mass is the harmonic mean over directions.", "The distance to the next band is the least at one k-point, among the states within 0.1 eV of the edge.", "A density-of-states mass is that of one band with both spins which would hold as many carriers.", "Spin–orbit coupling on its heavy atoms can change the masses markedly.", "The moments are held in their order, which a real crystal may have lost at 300 K. Another order, even of nearly the same energy, can halve or double a heavy mass.", "These masses can depend strongly on the U, and with the same U two codes differed by a quarter in one of our tests. Real carriers in such a crystal may hop as small polarons, which are left out.", "Coordinates of k are in the reciprocal axes of the conventional cell.", "The remaining notes are on the crystal's structure and ground state.", "In our tests on oxides of divalent Mn or Ni, the gap in r²SCAN with a U was mostly too narrow, by up to 1.8 eV.", "With spin–orbit coupling a gap in r²SCAN+U is usually too narrow, so it needn't be nearer the real one than the gap without.", "r²SCAN+U can choose the wrong magnetic order, or give one to a crystal that really has none."], "caution": "Some of these results are doubtful; see the notes after them.", "values": {"electron_mass_mₑ": 2.2, "electron_masses_by_direction_mₑ": {"in the ab plane": 1.9, "along c": 4.0}, "electron_density_of_states_mass_mₑ": 5.8, "effective_density_of_conduction_states_at_300_K_per_cm3": 3.5e+20, "conduction_bottom_at": "near k = (0.45, 0, 1.16)", "distance_to_the_next_conduction_band_of_its_spin_eV": 0.01, "distance_to_the_conduction_bottom_of_the_other_spin_eV": 0.03, "hole_mass_mₑ": 3.0, "hole_masses_by_direction_mₑ": {"in the ab plane": 2.0, "along c": 48}, "hole_density_of_states_mass_mₑ": 10, "effective_density_of_valence_states_at_300_K_per_cm3": 8e+20, "valence_top_at": "zone-boundary point k = (0, 0, 1.5)", "distance_to_the_next_valence_band_of_its_spin_eV": 0.0, "distance_to_the_valence_top_of_the_other_spin_eV": 0.08}, "structure": {"cell": {"a": 5.525, "c": 26.781}, "sites": [["Sr", "6c", 0, 0, 0.1319], ["Sr", "6c", 0, 0, 0.292], ["Ni", "3a", 0, 0, 0], ["Re", "6c", 0, 0, 0.4206], ["O", "18h", 0.1594, 0.8406, 0.6231], ["O", "18h", 0.1622, 0.8378, 0.4563]], "relaxed_in": "r²SCAN+U (U = 2.4 eV on Ni)", "starting_structure": "a calculated one from the Open Quantum Materials Database"}, "ground_state": {"method": "r²SCAN+U", "program": "dft", "energy_above_hull_meV_per_atom": 0, "magnetic_order": "ferromagnetic", "kind_of_order_is_decided_in_this_method": false}, "notes_on_the_results": {"notes": ["Two bands of one spin meet at the valence top.", "HSE06 puts the valence top at zone-boundary point k = (0, 0.5, 1), so the holes' masses may differ from these.", "The remaining notes are on the crystal's structure and ground state.", "The magnetic order is undecided, since the lowest states are too close to rank with confidence."]}, "run_times": {"this_property": ["r²SCAN+U single point with band energies, 6 runs (19 atoms, 196 k-points, spin-polarised): from 11 s (bands at 2 k-points) to 65 s (bands at 320 k-points) on 16 vCPUs (AMD EPYC), summing to 4.1 min.", "BoltzTraP2, band interpolation and Boltzmann transport (19 atoms, 24 bands, 467 irreducible k-points): 10 s on 4 vCPUs (Intel Xeon).", "Together these used 66 vCPU-minutes."]}}